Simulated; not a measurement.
{"formula": "K2Mn2(SO4)3", "space_group": "P2_13", "property": "band gap", "method": {"name": "HSE06, without phonons or spin–orbit coupling", "program": "dft"}, "notes": ["Excitations within a partly filled d shell can absorb light far below this gap.", "The remaining notes are on the crystal's structure and ground state.", "r²SCAN+U can choose the wrong magnetic order, or give one to a crystal that really has none."], "caution": "The crystal's structure or ground state is in some doubt; see the notes after the results.", "structure": {"cell": {"a": 10.145}, "sites": [["K", "4a", 0.0519, 0.0519, 0.0519], ["K", "4a", 0.8155, 0.8155, 0.8155], ["Mn", "4a", 0.333, 0.333, 0.333], ["Mn", "4a", 0.5912, 0.5912, 0.5912], ["S", "12b", 0.0152, 0.2225, 0.3761], ["O", "12b", -0.0008, 0.0854, 0.3276], ["O", "12b", 0.0031, 0.0639, 0.7434], ["O", "12b", 0.0348, 0.8147, 0.2247], ["O", "12b", 0.0926, 0.8455, 0.7486]], "relaxed_in": "r²SCAN+U (U = 1.7 eV on Mn)", "starting_structure": "a measured one from the Crystallography Open Database"}, "values": {"band_gap_eV": 6.01, "gap_type": "direct", "valence_top_at": "Γ", "conduction_bottom_at": "Γ", "least_direct_gap_eV": 6.01, "sizes_of_the_largest_moments_within_atomic_spheres_μB": {"Mn": 4.32}}, "ground_state": {"method": "r²SCAN+U", "program": "dft", "energy_above_hull_meV_per_atom": 0, "band_gap_eV": 4.95, "magnetic_order": "antiferromagnetic", "kind_of_order_is_decided_in_this_method": false}, "notes_on_the_results": {"notes": ["The remaining notes are on the crystal's structure and ground state.", "The magnetic order is undecided, since the lowest states are too close to rank with confidence."], "on_the_method": {"known_error": "We have no test on such salts of divalent manganese, and in our tests on ten ionic halides without moments, to which it gave 4 to 6 eV, HSE06 was 1.1 to 2.6 eV narrower than the measured band gap."}}, "run_times": {"this_property": ["HSE06 single point with band energies (76 atoms, 4 k-points, bands at 4 k-points, spin-polarised): 3.9 min on 32 vCPUs (Intel Xeon)."]}}